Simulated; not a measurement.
{"formula": "CeH2I3", "space_group": "P-1", "property": "magnetic ground state among collinear orders", "method": {"name": "r²SCAN+rVV10", "program": "dft", "known_error": "On compounds of Ce, Yb and the actinides in our tests, it told rightly whether a magnet has a net moment or is an antiferromagnet in 29 of 41, and gave moments to 30 of 43 that have no magnetic order. Its competing phases and elements may have used any of our builds. Put on one zero, their energies agreed within 0.13 meV per atom in nine of ten, but about one magnetic run in fifty ended in another state."}, "notes": ["The moments are spins alone, and a site's is that within a sphere whose radius is about 0.4 of its atom's shortest bond.", "A label such as Ce1 counts that element's sites, in the structure's order.", "The values with spin–orbit coupling rest on a further run, with no atom moved and the spins started along c. All the others leave it out. A small change in Ce's spin doesn't show that the coupling matters little.", "r²SCAN leaves the 4f electron of trivalent Ce at the Fermi level, which can make an insulator a metal. A partly filled 4f shell has several states in r²SCAN, and a calculation can end in one that is up to 0.1 eV per atom above the lowest.", "The moment on Ce is the spin alone, without the orbital moment, which opposes the spin and is usually larger."], "caution": "Some of these results are doubtful; see the notes after them.", "values": {"magnetic_order": "ferromagnetic", "kind_of_order_is_decided_in_this_method": false, "net_moment_μB_per_formula_unit": 1.0, "magnetisation_T": 0.053, "site_moments_μB": {"Ce1": 1.03, "Ce2": 1.03}, "with_spin_orbit": {"sizes_of_spin_moments_μB": {"Ce": 1.02}, "net_spin_moment_μB_per_formula_unit": 0.99}, "without_it_on_the_same_k_points": {"sizes_of_spin_moments_μB": {"Ce": 1.03}, "net_spin_moment_μB_per_formula_unit": 1.0}, "list_of_orders": [{"order": "spins opposed in none of the Ce1–Ce2 pairs at 4.05 Å, all of the Ce1–Ce1 pairs at 7.41 Å and all of the Ce1–Ce2 pairs at 7.47 Å", "energy_meV_per_magnetic_atom": 0.0}, {"order": "spins opposed in none of the Ce1–Ce2 pairs at 4.05 Å, none of the Ce1–Ce1 pairs at 7.41 Å and all of the Ce1–Ce2 pairs at 7.47 Å", "energy_meV_per_magnetic_atom": 0.0}, {"order": "spins opposed in none of the Ce1–Ce2 pairs at 4.05 Å, all of the Ce1–Ce1 pairs at 7.41 Å and none of the Ce1–Ce2 pairs at 7.47 Å", "energy_meV_per_magnetic_atom": 0.0}, {"order": "parallel spins", "energy_meV_per_magnetic_atom": 0}, {"order": "spins opposed in all of the Ce1–Ce2 pairs at 4.05 Å, all of the Ce1–Ce1 pairs at 7.41 Å and all of the Ce1–Ce2 pairs at 7.47 Å", "energy_meV_per_magnetic_atom": 0.1}]}, "structure": {"cell": {"a": 7.413, "b": 8.093, "c": 7.836, "alpha": 110.22, "beta": 92.29, "gamma": 95.34}, "sites": [["Ce", "1a", 0, 0, 0], ["Ce", "1c", 0, 0.5, 0], ["H", "2i", 0.429, 0.3256, 0.4842], ["H", "2i", 0.4305, 0.304, 0.5693], ["I", "2i", 0.1554, 0.6718, 0.7231], ["I", "2i", 0.1804, 0.8633, 0.2913], ["I", "2i", 0.3291, 0.28, 0.0079]], "relaxed_in": "r²SCAN+rVV10", "starting_structure": "a calculated one from the Alexandria database"}, "ground_state": {"method": "r²SCAN+rVV10", "program": "dft", "energy_above_hull_meV_per_atom": 75}, "notes_on_the_results": {"notes": ["By their coarse meshes of k-points, the list's energies can be several meV off.", "The lowest orders that were compared lie within 1 meV per magnetic atom of each other, so in this method the crystal would order only below about 10 K, if at all, unless other pairs of spins couple more strongly.", "The magnetic order is undecided, since the lowest states are too close to rank with confidence. One of them has opposed spins and no net moment, and the values are for another.", "This is the lowest state found from 16 collinear starts. The list's distances and energies, per Ce, are from rougher runs with fewer k-points, on the structure relaxed from parallel spins. With the full k-points, and relaxed only where that promised a gain, the best other state lies within 0.1 meV per Ce of it. In the rougher runs, an opposed order at +0.2 meV per Ce has a gap in r²SCAN+rVV10 that is 0.05 eV wider than parallel spins'. The list leaves out further states, from +0.1 up.", "Beside the open 4f shell of trivalent Ce, the gap in r²SCAN+rVV10 usually opens at the 4f levels, and one of this size was typically a third of HSE06's in our tests."]}}